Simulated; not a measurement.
{"formula": "Y4Al2O9", "space_group": "P2_1/c", "property": "point defect", "of": {"defect": "interstitial Y"}, "method": {"name": "DD-RSH-CAM supercell at one k-point, with the atoms held where r²SCAN left them after a search in PBEsol, and corrected for its size", "program": "VASP 6.6.1, with our DFT code for the band gap and the permittivities, and pydefect 0.10.1 for the correction", "known_error": "This sort of defect wasn't checked systematically, but donors' levels deeper than 0.1 eV were 0.4 eV from measured ones on average, and anion vacancies' 0.2 eV."}, "notes": ["Charges from +3 to −3 were calculated, in a supercell of 120 atoms whose images lie 11.2 Å apart. There, at one mean-value k-point, away from Γ, VASP relaxed 16 defect structures with PBEsol, and then, with r²SCAN, the best at each charge that the defect held. A relaxation stops, often at its first step in the second functional, once it is predicted to gain under 4 meV more in the first or 8 meV in the second, and that gain is counted. One that runs out of steps may have up to 50 meV left. The size correction (after Kumagai and Oba) uses a static permittivity of 11.9 to 15.7 by axis.", "Each charge's spin was chosen at a k-point that splits degenerate levels, and in PBEsol unless another came close there, so a higher one may be the true one. Only its likeliest places were calculated, so a lower one may have been missed. Only the nearest neighbours are listed, so longer bonds may be left out.", "The remaining notes are on the crystal's structure and ground state.", "The gap in r²SCAN is typically 20 to 30% too narrow, by our tests."], "structure": {"cell": {"a": 7.373, "b": 10.47, "c": 11.136, "beta": 108.53}, "sites": [["Y", "4e", 0.0232, 0.0956, 0.3064], ["Y", "4e", 0.1624, 0.621, 0.5845], ["Y", "4e", 0.3394, 0.1272, 0.9382], ["Y", "4e", 0.476, 0.6098, 0.2146], ["Al", "4e", 0.217, 0.1798, 0.6277], ["Al", "4e", 0.3459, 0.6777, 0.886], ["O", "4e", 0.0738, 0.2349, 0.4807], ["O", "4e", 0.0777, 0.506, 0.3932], ["O", "4e", 0.2115, 0.0171, 0.653], ["O", "4e", 0.2107, 0.7366, 0.2526], ["O", "4e", 0.2309, 0.2387, 0.2687], ["O", "4e", 0.304, 0.5185, 0.8389], ["O", "4e", 0.3628, 0.731, 0.0378], ["O", "4e", 0.4334, 0.2391, 0.6163], ["O", "4e", 0.436, 0.5074, 0.608]], "relaxed_in": "r²SCAN", "starting_structure": "a measured one from the Crystallography Open Database"}, "values": {"host_band_gap_eV": 7.7, "stable_charges": [3, 2, 1, 0, -1, -2, -3], "transition_levels": [{"charges": "+3/+2", "above_valence_band_eV": 6.04, "below_conduction_band_eV": 1.67}, {"charges": "+2/+1", "above_valence_band_eV": 6.17, "below_conduction_band_eV": 1.54}, {"charges": "+1/0", "above_valence_band_eV": 6.47, "below_conduction_band_eV": 1.23}, {"charges": "0/-1", "above_valence_band_eV": 6.61, "below_conduction_band_eV": 1.09}, {"charges": "-1/-2", "above_valence_band_eV": 6.91, "below_conduction_band_eV": 0.79}, {"charges": "-2/-3", "above_valence_band_eV": 6.93, "below_conduction_band_eV": 0.77}]}, "ground_state": {"method": "r²SCAN", "program": "our DFT code", "energy_above_hull_meV_per_atom": 20, "magnetic_order": "none"}, "notes_on_the_results": {"notes": ["VASP then ran DD-RSH-CAM on seven of the defect's structures and on the perfect cell, with the atoms held. Those are the states that were stable in r²SCAN or might become so, and the hybrid hasn't tested any other charge. The valence-band top is the perfect cell's highest level, moved by r²SCAN's step from its k-point to the true top, and the gap of 7.7 eV is DD-RSH-CAM's by our DFT code. DD-RSH-CAM's share of exact exchange falls from 100% at short range to 29% at long range, which is the inverse of the crystal's electronic permittivity, and is half way between at 0.3 Å.", "As the Fermi level rises through the gap, the defect's charge goes from +3 to +2, then +1, then 0, then −1, then −2, then −3. (+3/+2) lies 6.04 eV above the valence-band top and 1.67 eV below the conduction-band bottom. (+2/+1) lies 6.17 eV above the valence-band top and 1.54 eV below the conduction-band bottom. (+1/0) lies 6.47 eV above the valence-band top and 1.23 eV below the conduction-band bottom. (0/−1) lies 6.61 eV above the valence-band top and 1.09 eV below the conduction-band bottom. (−1/−2) lies 6.91 eV above the valence-band top and 0.79 eV below the conduction-band bottom. (−2/−3) lies 6.93 eV above the valence-band top and 0.77 eV below the conduction-band bottom.", "Counting from the valence-band top, the study from r²SCAN's energies, in HSE06's gap of 6.0 eV, has (+3/+2) at 4.74 eV; (+2/+1) at 4.99 eV; (+1/0) at 5.19 eV; (0/−1) at 5.42 eV; (−1/−2) at 5.70 eV; (−2/−3) at 5.74 eV. That puts (+3/+2) 1.30 eV, (+2/+1) 1.05 eV, (+1/0) 0.85 eV, (0/−1) 0.62 eV, (−1/−2) 0.34 eV and (−2/−3) 0.29 eV below HSE06's conduction-band bottom.", "At a charge of +3, it has 6 O at 2.13 to 2.41 Å. At a charge of +2, with one unpaired electron and 78% of the atoms' spin on two Y, it has 6 O at 2.17 to 2.42 Å, and one Y atom has moved 0.7 Å away from it. At a charge of +1, it has 6 O at 2.17 to 2.41 Å, and one Y atom has moved 0.7 Å away from it. At a charge of 0, with one unpaired electron and 47% of the atoms' spin on one Y, it has 6 O at 2.14 to 2.36 Å, and one Y atom has moved 0.8 Å away from it. At a charge of −1, it has 6 O at 2.15 to 2.37 Å, and one Y atom has moved 0.7 Å away from it.", "The charges +2, 0 and −2 are stable by 0.07 eV at most, which is within this method's error, so they may not all be stable. In the study in r²SCAN, the last electron at a charge of −2 and −3 is bound hardly more deeply, if at all, than one that traps itself in the perfect crystal, which gains perhaps 0.40 eV with its self-interaction avoided. So it may belong or pass to the host, and those charges may not be stable. In our tests on nine oxides of Zn, Cd or main-group metals, DD-RSH-CAM's gap was always wider than the measured one, by 0.7 eV on average. So this gap may be too wide, and levels may lie nearer one edge or both than is given."]}, "run_times": {"this_property": ["Our DFT code, r²SCAN DFPT permittivity and Born charges with their ground state (60 atoms, 12 k-points, further k-points of its own for the field's response): 46 s on 16 vCPUs (AMD EPYC).", "Our DFT code, RPA@r²SCAN dielectric matrix at one q-point with its ground state (60 atoms, 2 k-points, 3,400 empty bands, 100 eV screening cutoff): 6.1 min on 16 vCPUs (AMD EPYC).", "Our DFT code, DD-RSH-CAM single point (60 atoms, 6 k-points): 2.9 min on 32 vCPUs (AMD EPYC).", "Our DFT code, DD-RSH-CAM's screened stand-in single point with band energies (60 atoms, 6 k-points, bands at 1 k-point): 3.2 min on 32 vCPUs (AMD EPYC).", "Our DFT code, r²SCAN single point (60 atoms, 12 k-points): 19 s on 4 vCPUs (AMD EPYC 9R45).", "Our DFT code, HSE06 single point with band energies (60 atoms, 6 k-points, bands at 1 k-point): 3.1 min on 32 vCPUs (AMD EPYC).", "Our DFT code, r²SCAN single point with band energies (60 atoms, 24 k-points, bands at 4 k-points): 19 s on 16 vCPUs (AMD EPYC).", "Our DFT code, r²SCAN DFPT Γ-point phonons, permittivity and Born charges with their ground state (60 atoms, 12 k-points, further k-points of its own for the field's response): 4.7 min on 16 vCPUs (AMD EPYC).", "pydefect, finite-size charge corrections, 26 runs: 2 to 3 s each on 4 vCPUs, summing to 60 s.", "Its runs, timed or not, include those on the perfect crystal, and the semilocal search for the defect's structures."]}}